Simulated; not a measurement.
{"formula": "BaAg2SnS4", "space_group": "I222", "property": "relaxed structure and ground state", "method": {"name": "PBEsol", "program": "VASP 6.6.1", "in_general": "The crystal is relaxed with density functional theory in VASP, a plane-wave PAW code, using PBEsol, a GGA functional, with spin. DFT starts from a learned potential's guess (PET-MAD or PET-OMat) where that lies near the starting structure, and from the starting structure too where the guess goes far. A few collinear magnetic orders are tried wherever a moment survives, and the relaxation keeps the starting symmetry unless such an order lowers it. All this is at 0 K, for perfectly ordered crystals, without zero-point energy, spin–orbit coupling, a Hubbard U or long-range dispersion forces. VASP gives the energies, forces and stresses, and our own optimiser moves the atoms and the cell, with the stress corrected for the finite cutoff."}, "values": {"volume_Å3_per_atom": 24.27, "density_g_per_cm3": 5.13, "formation_energy_eV_per_atom": -0.782, "band_gap_eV": 0.26, "least_direct_gap_eV": 0.66, "magnetic_order": "none"}, "structure": {"cell": {"a": 6.763, "b": 7.105, "c": 8.083}, "sites": [["Ag", "4i", 0, 0, 0.3146], ["Ba", "2b", 0.5, 0, 0], ["Sn", "2d", 0, 0.5, 0], ["S", "8k", 0.205, 0.3049, 0.1735]], "relaxed_in": "PBEsol", "starting_structure": "a measured one from the Crystallography Open Database", "before_relaxation": {"space_group": "I222", "cell": {"a": 6.854, "b": 7.127, "c": 8.117}, "sites": [["Ag", "4i", 0, 0, 0.2959], ["Ba", "2b", 0.5, 0, 0], ["Sn", "2d", 0, 0.5, 0], ["S", "8k", 0.2016, 0.3057, 0.1681]]}}, "measured": ["Measured at an unlisted temperature: a = 6.854 Å, b = 7.127 Å and c = 8.117 Å (Teske and Vetter, Zeitschrift für anorganische und allgemeine Chemie 427, 200, 1976; COD 1509717). The relaxed volume is 2.0% smaller. In the measured cell, the relaxed fractional coordinates put every atom within 0.16 Å of its measured place."], "notes_on_the_results": {"notes": ["Relaxed BaAg₂SnS₄: space group I222, 8 atoms in the primitive cell, 24.27 Å³ per atom, 5.13 g/cm³", "Neighbours: Ag has 4 S (2 at 2.43 and 2 at 2.81 Å, the nearest two 175° apart) and 1 Ag at 3.00 Å [AgS₄, with angles of 89, 93, 132 and 175°]. Ba has 8 S (4 at 3.26 and 4 at 3.29 Å) [BaS₈ triangular dodecahedron]. Sn has 4 S at 2.41 Å [SnS₄ tetrahedron]. S has 1 Sn at 2.41 Å, 2 Ag at 2.43 and 2.81 Å and 2 Ba at 3.26 and 3.29 Å. The shortest Ag–Sn distance is 3.70 Å and Ag–Ba 3.86 Å.", "DFT ends in this structure both from the starting structure and from a learned potential's guess.", "Formation energy: −0.782 eV per atom, from fcc Ag (space group Fm-3m), bcc Ba (space group Im-3m), white Sn (space group I4_1/amd; PBEsol puts this form 30 meV per atom lower than grey Sn) and orthorhombic S₈ (space group Fddd).", "Magnetism: no moments survive from a start with parallel spins.", "Band gap (PBEsol): 0.26 eV, indirect, from the zone-boundary point k = (0, 0, 1) to Γ. The least direct gap is 0.66 eV, at the zone-boundary point k = (0, 0, 1). Here k is in the reciprocal axes of the conventional cell."]}, "run_times": {"this_calculation": ["VASP, PBEsol single point, 5 runs (8 atoms): from 39 s to 51 s (both of those: 128 k-points) on 16 vCPUs, summing to 3.9 min.", "The learned potential PET-OMat, finite-difference Hessian to precondition DFT's relaxation, 2 runs (8 atoms): 8 to 12 s each on 4 vCPUs (Intel Xeon).", "VASP, PBEsol relaxation, 2 runs (8 atoms): 92 s (3×3×3 k-mesh, 7 steps) and 3.0 min (4×4×4 k-mesh, 4 steps) on 16 vCPUs.", "VASP, PBEsol single point with band energies (8 atoms, 108 k-points, bands at 199 k-points): 3.5 min on 16 vCPUs (AMD EPYC).", "Together these used 3.2 vCPU-hours."]}}